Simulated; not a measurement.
{"formula": "Cs2ZnGe3Se8", "space_group": "P2_12_12_1", "property": "relaxed structure and ground state", "method": {"name": "rVV10", "program": "VASP 6.6.1", "in_general": "The crystal is relaxed with density functional theory in VASP, a plane-wave PAW code, using rVV10, a nonlocal van der Waals functional, with spin. DFT starts from a learned potential's guess (PET-MAD or PET-OMat) where that lies near the starting structure, and from the starting structure too where the guess goes far. A few collinear magnetic orders are tried wherever a moment survives, and the relaxation keeps the starting symmetry unless such an order lowers it. All this is at 0 K, for perfectly ordered crystals, without zero-point energy, spin–orbit coupling or a Hubbard U. VASP gives the energies, forces and stresses, and our own optimiser moves the atoms and the cell, with the stress corrected for the finite cutoff."}, "structure": {"cell": {"a": 7.664, "b": 12.451, "c": 17.944}, "sites": [["Cs", "4a", 0.2473, 0.1816, 0.3472], ["Cs", "4a", 0.2478, 0.1189, 0.9484], ["Zn", "4a", 0.0099, 1, 0.6527], ["Ge", "4a", 0.0059, 0.519, 0.3473], ["Ge", "4a", 0.2381, 0.5551, 0.6774], ["Ge", "4a", 0.2377, 0.5679, 0.0174], ["Se", "4a", 0.0083, 0.8881, 0.0484], ["Se", "4a", 0.0117, 0.8968, 0.2619], ["Se", "4a", 0.0196, 0.1198, 0.7658], ["Se", "4a", 0.0248, 0.1231, 0.5412], ["Se", "4a", 0.2389, 0.3624, 0.6451], ["Se", "4a", 0.2437, 0.1332, 0.1505], ["Se", "4a", 0.2399, 0.3712, 0.8427], ["Se", "4a", 0.2401, 0.3752, 0.049]], "relaxed_in": "rVV10", "starting_structure": "a measured one from the Crystallography Open Database", "before_relaxation": {"space_group": "P2_12_12_1", "cell": {"a": 7.576, "b": 12.619, "c": 17.654}, "sites": [["Cs", "4a", 0.2452, 0.1851, 0.3484], ["Cs", "4a", 0.2486, 0.1255, 0.9464], ["Zn", "4a", 0.0125, 0.9973, 0.6516], ["Ge", "4a", 0.0114, 0.5195, 0.3476], ["Ge", "4a", 0.2362, 0.549, 0.679], ["Ge", "4a", 0.2377, 0.5607, 0.0168], ["Se", "4a", 0.003, 0.8973, 0.0482], ["Se", "4a", 0.0045, 0.9037, 0.2612], ["Se", "4a", 0.0162, 0.1115, 0.7648], ["Se", "4a", 0.0212, 0.1159, 0.5392], ["Se", "4a", 0.2362, 0.367, 0.6411], ["Se", "4a", 0.2372, 0.1281, 0.1502], ["Se", "4a", 0.2383, 0.3751, 0.8447], ["Se", "4a", 0.241, 0.379, 0.0536]]}}, "values": {"volume_Å3_per_atom": 30.58, "density_g_per_cm3": 4.58, "formation_energy_eV_per_atom": -0.629, "band_gap_eV": 0.95, "least_direct_gap_eV": 0.95, "magnetic_order": "none"}, "measured": ["Measured at an unlisted temperature: a = 7.576 Å, b = 12.619 Å and c = 17.654 Å (Morris et al., Chemistry of Materials, 2013; COD 4001807). The relaxed volume is 1.4% larger. In the measured cell, the relaxed fractional coordinates put every atom within 0.13 Å of its measured place. One Cs atom's nearest Cs in the measured crystal lies at 4.28 Å, and in the relaxed one those two lie 4.16 Å apart. Either the calculation or the measurement may be at fault, since published coordinates are often much less sure than the cell."], "notes_on_the_results": {"notes": ["Relaxed Cs₂ZnGe₃Se₈: space group P2_12_12_1, 56 atoms in the primitive cell, 30.58 Å³ per atom, 4.58 g/cm³", "Neighbours: Cs1 has 11 Se at 3.58 to 4.41 Å, 1 Cs at 4.16 Å and 5 Ge at 4.37 to 4.66 Å [2 more Se at 5.13 to 5.21 Å]. Cs2 has 9 Se at 3.63 to 3.89 Å. Zn has 4 Se (1 at 2.50, 1 at 2.51 and 2 at 2.52 Å) [ZnSe₄ tetrahedron, angles 99 to 117°]. Ge1, Ge2 and Ge3 have 4 Se at 2.36 to 2.48 Å [GeSe₄ tetrahedron, angles 97 to 116°]. Se1, Se2 and Se8 have 2 Ge at 2.44 to 2.48 Å (83 to 100° apart) and 3 Cs at 3.67 to 4.26 Å. Se3 has 1 Ge at 2.36 Å, 1 Zn at 2.52 Å (Ge–Se–Zn 97°) and 3 Cs (1 at 3.71, 1 at 3.82 and 1 at 4.41 Å). Se4 has 1 Ge at 2.37 Å, 1 Zn at 2.52 Å (Ge–Se–Zn 98°) and 3 Cs (1 at 3.80, 1 at 3.86 and 1 at 3.94 Å). Se5 has 2 Ge at 2.46 and 2.47 Å (83° apart) and 2 Cs at 3.81 and 3.94 Å. Se6 has 1 Ge at 2.38 Å, 1 Zn at 2.51 Å (Ge–Se–Zn 102°) and 2 Cs at 3.58 and 3.63 Å. Se7 has 1 Ge at 2.38 Å, 1 Zn at 2.50 Å (Ge–Se–Zn 105°) and 1 Cs at 3.67 Å. The shortest Ge–Ge distance is 3.26 Å and Zn–Ge 3.66 Å.", "Formation energy: −0.629 eV per atom, from bcc Cs (space group Im-3m), hcp Zn (space group P6_3/mmc), Ge (space group Fd-3m) and trigonal Se (space group P3_121).", "Magnetism: no moments survive from a start with parallel spins.", "Band gap (rVV10): 0.95 eV, direct, at Γ."]}, "run_times": {"this_calculation": ["The learned potential PET-MAD, first guess at the structure, which DFT may not use (56 atoms): 11 s on 4 vCPUs (Intel Xeon).", "VASP, rVV10 single point, 3 runs (56 atoms): from 10 min (4 k-points, spin-polarised, light settings) to 19 min (16 k-points) on 32 vCPUs, summing to 42 min.", "The learned potential PET-OMat, finite-difference Hessian to precondition DFT's relaxation, 2 runs (56 atoms): 22 to 27 s each on 4 vCPUs (AMD EPYC).", "VASP, rVV10 relaxation, 2 runs (56 atoms): 26 min (8 k-points, 3 steps) and 36 min (4 k-points, 7 steps) on 32 vCPUs (AMD EPYC).", "VASP, rVV10 single point with band energies (56 atoms, 12 k-points, bands at 87 k-points): 92 min on 32 vCPUs (AMD EPYC).", "Together these used 105 vCPU-hours."]}}